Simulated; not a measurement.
{"formula": "La8RuIrPt2", "space_group": "P2/m", "property": "relaxed structure and formation energy", "method": {"name": "r²SCAN", "program": "our DFT code", "known_error": "On alloys and other crystals with few anions or none in our tests, it missed measured formation enthalpies by 0.05 eV per atom and volumes by 1.5% on average. Its competing phases and elements may have used any of our builds. Put on one zero, their energies agreed within 0.13 meV per atom in nine of ten, but about one magnetic run in fifty ended in another state."}, "notes": ["A learned potential took the relaxation's first steps, and DFT finished it. No distortion of lower symmetry was looked for, except any that an order of spins or orbitals brings, so the crystal may be unstable against one.", "The values with spin–orbit coupling rest on a further run, with no atom moved. All the others leave it out. In our tests on six compounds, our DFT code and VASP differed by 0.01 eV per atom on average in the coupling's effect on the formation energy.", "The hull is built from a list of measured and predicted phases of these elements, in the same method. Most of those were relaxed by a learned potential and then loosely by DFT, which in a few left the potential's cell as it was.", "In our tests the cohesive energies of 22 transition metals missed by 0.4 eV per atom on average, and a compound carries its elements' errors in proportion.", "The states at the Fermi level are averaged over about 0.1 eV.", "A label such as La1 counts that element's sites, in the structure's order.", "The formation energy is relative to double hcp La, hcp Ru, fcc Ir and fcc Pt.", "Our list of phases has no other structure of this formula, so none was compared."], "values": {"formation_energy_eV_per_atom": -0.665, "energy_above_hull_meV_per_atom": 46, "cohesive_energy_eV_per_atom": 5.35, "band_gap_eV": 0.0, "states_at_fermi_level_per_eV_per_atom": 0.79, "unenhanced_sommerfeld_coefficient_mJ_per_K2_per_mol_of_atoms": 1.86, "density_g_per_cm3": 7.51, "volume_Å3_per_atom": 33.08, "magnetic_order": "none", "formation_energy_with_spin_orbit_eV_per_atom": -0.647, "band_gap_with_spin_orbit_eV": 0.0, "states_at_fermi_level_with_spin_orbit_per_eV_per_atom": 0.82, "dimensions_of_bonding": 3, "is_polar": false, "nearest_neighbours_Å": {"La–Ru": 2.83, "La–Ir": 2.87, "La–Pt": 2.89}, "neighbours": {"La1": "2 Pt at 2.90 Å, 1 Ru at 2.91 Å and 6 La at 3.82 to 3.94 Å", "La2": "2 Pt at 2.89 Å, 1 Ir at 2.93 Å and 6 La at 3.79 to 3.96 Å", "La3": "1 Ru at 2.83 Å, 1 Ir at 2.87 Å, 1 Pt at 3.12 Å and 5 La at 3.66 to 3.96 Å", "Ru": "6 La (4 at 2.83 and 2 at 2.91 Å) [octahedron, angles 81 to 99°]", "Ir": "6 La (4 at 2.87 and 2 at 2.93 Å) [octahedron, angles 79 to 101°]", "Pt": "6 La (2 at 2.89, 2 at 2.90 and 2 at 3.12 Å) [octahedron, angles 81 to 100°]"}, "lowest_mixture_of_other_formulas": [{"formula": "La5RuPt2", "space_group": "Pnma", "share_of_atoms": 0.4, "formation_energy_eV_per_atom": -0.788, "structure_is_by_analogy": true}, {"formula": "La7Ir3", "space_group": "P6_3mc", "share_of_atoms": 0.278, "formation_energy_eV_per_atom": -0.635, "structure_is_from": "the Materials Project"}, {"formula": "La7Pt3", "space_group": "P6_3mc", "share_of_atoms": 0.222, "formation_energy_eV_per_atom": -0.844, "structure_is_from": "the Materials Project"}, {"formula": "La2Ru", "space_group": "Pnma", "share_of_atoms": 0.1, "formation_energy_eV_per_atom": -0.319, "structure_is_from": "OQMD"}], "energy_above_that_mixture_meV_per_atom": 46}, "structure": {"cell": {"a": 6.519, "b": 8.736, "c": 6.977, "beta": 92.38}, "sites": [["La", "2m", 0.3696, 0, 0.2495], ["La", "2n", 0.3718, 0.5, 0.251], ["La", "4o", 0.1331, 0.2464, 0.7741], ["Ru", "1a", 0, 0, 0], ["Ir", "1b", 0, 0.5, 0], ["Pt", "2l", 0.5, 0.25, 0.5]], "relaxed_in": "r²SCAN", "before_relaxation": {"source": "a calculated one from the Alexandria database", "space_group": "P2/m", "cell": {"a": 6.824, "b": 8.608, "c": 6.874, "beta": 91.23}, "sites": [["La", "2m", 0.3413, 0, 0.2519], ["La", "2n", 0.3435, 0.5, 0.2541], ["La", "4o", 0.1571, 0.2464, 0.7756], ["Ru", "1a", 0, 0, 0], ["Ir", "1b", 0, 0.5, 0], ["Pt", "2l", 0.5, 0.2497, 0.5]]}}, "notes_on_the_results": {"notes": ["No lower state came from starting with parallel or opposed spins."]}, "run_times": {"relaxation_and_ground_state": ["The learned potential PET-MAD, first guess at the structure, which DFT may not use (12 atoms): 10 s on 4 vCPUs (Intel Xeon).", "Our DFT code, r²SCAN single point, 2 runs (12 atoms): 20 s (90 k-points, light settings) and 60 s (36 k-points, spin-polarised) on 4 vCPUs (AMD EPYC).", "Our DFT code, r²SCAN single point, 11 runs (12 atoms): from 15 s to 27 s (both of those: 90 k-points, spin-polarised, light settings) on 16 vCPUs (AMD EPYC), summing to 3.7 min.", "Our DFT code, r²SCAN relaxation (12 atoms, 96 k-points, 12 steps): 53 s on 16 vCPUs (AMD EPYC).", "Our DFT code, r²SCAN single point with band energies (12 atoms, 108 k-points, bands at 204 k-points): 32 s on 16 vCPUs (AMD EPYC).", "Our DFT code, r²SCAN single point with density of states (12 atoms, 54 k-points, 432-point k-mesh for the density of states): 12 s on 16 vCPUs (AMD EPYC).", "Our DFT code, r²SCAN+SOC single point with density of states (12 atoms, 54 k-points, 432-point k-mesh for the density of states): 95 s on 16 vCPUs (AMD EPYC).", "Together these used 1.9 vCPU-hours."]}}